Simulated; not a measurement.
{"formula": "Na2HgPdCl6", "space_group": "P1", "property": "electric field gradients and quadrupole couplings", "method": {"name": "r²SCAN+rVV10", "program": "dft", "known_error": "These runs use's own PAW data, which differ from the ground state's."}, "notes": ["The gradients are for atoms at rest. Vzz is the tensor's principal value of largest size. A coupling is the size of eQVzz/h, for the isotope's tabulated quadrupole moment Q (Stone, IAEA, INDC(NDS)-0833, 2021). A site's number counts its element's sites in the structure's order.", "Spin–orbit coupling is left out, which can move the gradients at and beside Hg. In our tests it moved some heavy elements' by next to nothing, and Bi's in Bi₂Se₃ by over half.", "We haven't compared a gradient at Hg with measurement, so the known error doesn't cover it.", "The remaining notes are on the crystal's structure and ground state.", "In our tests on compounds of Rh, Ir, Pd, Pt or Au with oxygen or a halogen, the gap in r²SCAN+rVV10 was typically 30 to 50% narrower than HSE06's, which may itself be too wide."], "caution": "The crystal's structure or ground state is in some doubt; see the notes after the results.", "values": {"sites": {"Na1": {"Vzz_1e21_V_per_m2": 0.47, "asymmetry": 0.57, "isotope": "23Na", "quadrupole_coupling_size_MHz": 1.19, "highest_NQR_line_MHz": 0.624}, "Na2": {"Vzz_1e21_V_per_m2": 0.27, "asymmetry": 0.75, "isotope": "23Na", "quadrupole_coupling_size_MHz": 0.673, "highest_NQR_line_MHz": 0.367}, "Hg": {"Vzz_1e21_V_per_m2": -45.0, "asymmetry": 0.11, "Vzz_axis": "towards a neighbouring Cl", "isotope": "201Hg", "quadrupole_coupling_size_MHz": 421, "highest_NQR_line_MHz": 211}, "Pd": {"Vzz_1e21_V_per_m2": null}, "Cl1": {"Vzz_1e21_V_per_m2": 20.1, "asymmetry": 0.16, "isotope": "35Cl", "quadrupole_coupling_size_MHz": 39.8, "highest_NQR_line_MHz": 20.0}, "Cl2": {"Vzz_1e21_V_per_m2": 16.8, "asymmetry": 0.16, "isotope": "35Cl", "quadrupole_coupling_size_MHz": 33.2, "highest_NQR_line_MHz": 16.7}, "Cl3": {"Vzz_1e21_V_per_m2": 18.1, "asymmetry": 0.17, "isotope": "35Cl", "quadrupole_coupling_size_MHz": 35.7, "highest_NQR_line_MHz": 18.0}, "Cl4": {"Vzz_1e21_V_per_m2": 17.8, "asymmetry": 0.41, "isotope": "35Cl", "quadrupole_coupling_size_MHz": 35.2, "highest_NQR_line_MHz": 18.1}, "Cl5": {"Vzz_1e21_V_per_m2": 18.0, "asymmetry": 0.25, "isotope": "35Cl", "quadrupole_coupling_size_MHz": 35.5, "highest_NQR_line_MHz": 17.9}, "Cl6": {"Vzz_1e21_V_per_m2": 21.2, "asymmetry": 0.21, "isotope": "35Cl", "quadrupole_coupling_size_MHz": 41.8, "highest_NQR_line_MHz": 21.1}}}, "structure": {"cell": {"a": 6.578, "b": 6.584, "c": 7.231, "alpha": 88.91, "beta": 62.26, "gamma": 65.9}, "sites": [["Na", "1a", 0, 0, 0], ["Na", "1a", 0.0215, 0.4697, 0.5172], ["Hg", "1a", 0.4071, 0.8019, 0.4342], ["Pd", "1a", 0.39, 0.3155, 0.9581], ["Cl", "1a", -0.0353, 0.8908, 0.6542], ["Cl", "1a", 0.2288, 0.0988, 0.1868], ["Cl", "1a", 0.2621, 0.2246, 0.733], ["Cl", "1a", 0.527, 0.3849, 0.1824], ["Cl", "1a", 0.5121, 0.5674, 0.7601], ["Cl", "1a", 0.8468, 0.714, 0.2432]], "relaxed_in": "r²SCAN+rVV10", "starting_structure": "a calculated one from the Alexandria database"}, "ground_state": {"method": "r²SCAN+rVV10", "program": "dft", "energy_above_hull_meV_per_atom": 37, "magnetic_order": "none"}, "notes_on_the_results": {"notes": ["In 10²¹ V/m², Vzz comes out as −22.9 (asymmetry 0.01) at Pd. That isn't given as a value, since it's what is left of large parts that cancel, on which our codes have disagreed.", "The remaining notes are on the crystal's structure and ground state.", "The crystal's relaxation moved far from the starting structure."]}, "run_times": {"this_property": ["r²SCAN+rVV10 single point with electric field gradients (10 atoms, 180 k-points): 40 s on 4 vCPUs (Intel Xeon)."]}}